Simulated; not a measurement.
{"material": "bilayer MgCl₂ (group 164)", "family": "bilayers of layered halides, oxides and other crystals", "design": {"layer": "MgCl2 (group 164)"}, "joint": "bilayer MgCl₂ (group 164)", "method": "Two layers in vacuum, at 0 K, with their atoms and lattice relaxed in r²SCAN+rVV10 (PAW, 500 eV, and 700 eV for the lattice). They are also pressed up to 1.2 Å closer and relaxed again, and the lower minimum is kept. Stiffnesses are those between the layers' centres of mass, with each plane of atoms free to move as a whole, and that for shear is the mean of two directions. The parted layers keep the joint's lattice. Where a crystal has two unlike gaps that alternate, only one is calculated. Band gaps are found on a k-mesh, where any spin–orbit shift is r²SCAN's, and any shift to HSE06 is interpolated from a mesh that may be coarser. Energies and forces have no spin–orbit coupling or dipole correction. No other stacking, magnetic order or charge-density wave is sought.", "check_against_measurements": {"summary": "The gap was compared with those of 43 bulk crystals (Crystallography Open Database), 36 of them with halogens outermost. On the 40 that gave a value it was 0.02 Å too wide on average, and 0.11 Å off in a change between two of them, against 1.0 Å for predicting none. Only three had gaps under 2 Å, which came out about 0.16 Å too narrow, and without them the error is 0.09 Å against 0.46. All but one had at most 8 atoms in a layer's cell, as only half of the list does. The comparison leaves out hydroxides, which are unchecked, and five layers with pnictogens outermost that had been compared earlier, one of which was 1.1 Å wider than its bulk crystal. The stiffnesses were compared with 13 crystals' each, nearly all from a bulk crystal's elastic constants or vibrations, which needn't be a bilayer's. A change in the shear stiffness was off by a factor of 2.3, against 2.7 for predicting none, and one in the normal stiffness by a factor of 2.6, which is no better than predicting none. Without that same pnictogen the factors are 1.5 and 1.9. The work of separation is unchecked.", "properties": {"gap between the layers": {"bar": "met", "least_change_taken_as_resolved": "0.35 Å"}}, "failed": {"normal stiffness": "an error in a change of 0.96 in the logarithm, against a bar of 0.25 and 0.88 for predicting no change"}}, "start": "The layers began as they lie in a measured crystal, of space group 164 (the Crystallography Open Database's entry 8103685; Zeitschrift für Kristallographie 159, 297, 1982). Their gap began at 3.20 Å. Once relaxed, they were pressed 1.2 Å closer and relaxed again, which led to the same energy, within 0.002 J/m².", "spins": "The calculation has no spin polarisation.", "k_mesh": [17, 17], "values": {"normal_stiffness_GPa_per_nm": 40.9, "breathing_mode_per_cm": 40.7, "breathing_mode_share_of_rigid_motion": 1.0, "shear_stiffness_GPa_per_nm": 9.6, "shear_modes_per_cm": [19.7, 19.7], "gap_between_outermost_nuclei_angstrom": 3.114, "nearest_atoms": "Cl–Cl", "nearest_distance_angstrom": 3.75, "work_of_separation_J_per_m2": 0.17, "rigid_pull_angstrom_and_J_per_m2": [[-0.352, 0.0399], [-0.172, 0.0077], [0.008, 0.0], [0.188, 0.006], [0.368, 0.019], [0.548, 0.0346], [0.728, 0.0505], [0.908, 0.0654], [1.088, 0.0788]], "one_layer_as_it_lies_in_the_joint": {"method": "HSE06 without spin–orbit coupling", "band_gap_eV": 7.5}, "bilayer": {"method": "HSE06 without spin–orbit coupling", "band_gap_eV": 7.33}}, "structure_before_relaxing": {"lattice_angstrom": [[3.641, 0.0, 0.0], [-1.8205, 3.1532, 0.0], [0.0, 0.0, 22.68]], "symbols": ["Mg", "Cl", "Cl", "Mg", "Cl", "Cl"], "positions_angstrom": [[0.0, 0.0, 8.376], [1.82, 1.051, 7.013], [0.0, 2.102, 9.74], [0.0, 0.0, 14.304], [1.82, 1.051, 12.94], [0.0, 2.102, 15.667]], "layer": [0, 0, 0, 1, 1, 1]}, "structure": {"lattice_angstrom": [[3.6211, 0.0, 0.0], [-1.8105, 3.136, 0.0], [0.0, 0.0, 22.68]], "symbols": ["Mg", "Cl", "Cl", "Mg", "Cl", "Cl"], "positions_angstrom": [[0.0, 0.0, 8.409], [1.811, 1.045, 7.038], [0.0, 2.091, 9.779], [0.0, 0.0, 14.263], [1.811, 1.045, 12.893], [0.0, 2.091, 15.634]], "layer": [0, 0, 0, 1, 1, 1]}, "run_times": ["r²SCAN+rVV10 relaxation of the lattice in the DFT code, 2 runs (6 atoms): 43 to 111 s each on 4 vCPUs (AMD EPYC).", "r²SCAN+rVV10 relaxation, 3 runs (3 to 6 atoms): 10 to 11 s each on 4 vCPUs (AMD EPYC).", "r²SCAN+rVV10 single points, 6 runs (6 atoms): 52 to 281 s each on 4 vCPUs (AMD EPYC).", "r²SCAN+rVV10 band edges, 4 runs (3 to 6 atoms): 3 to 7 s each on 16 vCPUs (AMD EPYC, Intel Xeon).", "HSE06 band edges, 2 runs (3 to 6 atoms): 8 to 11 s each on 16 vCPUs (AMD EPYC)."]}